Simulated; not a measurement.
{"material": "amorphous Sn₄₂Si₂₄Zr₂₀In₁₄ oxide", "family": "amorphous oxide semiconductors", "design": {"base": "Sn", "second": "Zr", "second_percent": 20, "third": "In", "third_percent": 14, "fourth": "Si", "fourth_percent": 24}, "nominal_atomic_percent": {"In": 4.78, "O": 65.87, "Si": 8.19, "Sn": 14.33, "Zr": 6.83}, "method": "One cell of this glass, which learned potentials quenched from the melt and DFT then relaxed. One cell's values scatter about the glass's. Springs kept the hot anions from pairing. So fast a quench leaves more disorder than a real glass has, and the composition may really crystallise or unmix. VASP then calculated the cells in r²SCAN+rVV10 at one k-point, without spin. A cell counts as relaxed if no force is over 0.15 eV/Å. A learned potential proposes how the ions follow a strain or a field, and directions in which it slides are pinned. That can leave one cell's modulus a fifth too high. The moduli are Voigt's averages, an upper bound. Neighbours are counted within 1.32 times the cation's usual distance to its three nearest anions, and their means are over the cations. The mean bond length averages each kind of bond's median. The formation energy is from the elements' crystals and molecules, whose runs had their own cutoff and k-meshes, with no correction. The electrons' responses are plain r²SCAN's. The spectrum is of independent electrons on a finer mesh, with the empty bands raised by HSE06's shift. Tauc's line is fitted where α is 30,000 to 200,000 per cm, and no gap is given where it ends well below the cells' lowest transitions. The index is at 633 nm, from ε∞ in a finite field, with that spectrum's dispersion.", "check_against_measurements": {"summary": "Against measurements on dense films and bulk glasses of oxides and oxynitrides, this method's mean error, and its root-mean-square error in a change, were: density 1% low and 5% (45 cases); Young's modulus 18% low and 21% (29 cases); index 1% high and 3% (34 cases); dielectric constant κ 3% low and 37% (76 cases); Tauc gap 13% low and 23% (31 cases, and 1 with no value). Over amorphous materials of all sorts, they were 1% high and 2% for 50 bond lengths, and 1% high and 13% for 53 coordination numbers. No formation energy or thermal conductivity was compared.", "properties": {"density": {"bar": "met", "least_change_taken_as_resolved": "12%"}, "Young's modulus": {"bar": "missed, with an error in a change of 21% (23% among films), against a bar of 11% and 64% for predicting no change", "least_change_taken_as_resolved": "26%"}, "refractive index": {"bar": "missed, with an error in a change of 4.1% among films, against a bar of 3.5% and 19% for predicting no change", "least_change_taken_as_resolved": "7%"}, "dielectric constant κ": {"bar": "missed, with an error in a change of 37% (45% among films), against a bar of 15% and 90% for predicting no change", "least_change_taken_as_resolved": "57%"}, "mean bond length": {"bar": "missed, with an error in a change of 2.7% among films, against a bar of 2% and 22% for predicting no change", "least_change_taken_as_resolved": "4%"}, "mean coordination number": {"bar": "missed, with an error in a change of 13% (15% among films), against a bar of 10% and 69% for predicting no change", "least_change_taken_as_resolved": "17%"}}}, "atoms_in_the_cell": {"In": 4, "O": 64, "Si": 8, "Sn": 14, "Zr": 7}, "density_g_per_cm3": 5.437, "youngs_modulus_gpa": 129.137, "mean_coordination": 5.424, "mean_bond_length_angstrom": 2.016, "formation_energy_ev_per_atom": -2.427, "static_dielectric_constant": 13.002, "refractive_index": 1.965, "tauc_gap_ev": 3.425, "bulk_modulus_gpa": 116.688, "shear_modulus_gpa": 49.081, "electronic_dielectric_constant": 3.732, "hse06_gap_between_levels_at_gamma_ev": 3.36, "failures": [], "structure_from_the_learned_potential": {"cubic_cell_side_angstrom": 10.719, "positions_angstrom": {"In": [[6.352, 0.608, 9.987], [7.058, 7.917, 9.295], [6.582, 0.274, 6.27], [3.955, 8.55, 10.7]], "O": [[4.79, 4.696, 7.225], [4.628, 4.21, 4.442], [3.98, 2.221, 3.388], [10.511, 1.328, 6.995], [1.968, 8.836, 4.186], [1.587, 3.151, 2.423], [0.643, 2.684, 4.774], [7.723, 9.729, 4.91], [0.226, 0.707, 9.941], [5.381, 0.854, 8.064], [6.321, 5.909, 5.275], [2.059, 9.369, 9.871], [5.062, 9.474, 6.201], [3.803, 3.727, 0.801], [10.701, 7.124, 9.983], [6.68, 7.565, 0.61], [10.191, 4.027, 6.602], [4.992, 8.076, 3.333], [8.632, 7.517, 7.983], [2.221, 3.631, 8.991], [2.851, 0.273, 5.609], [8.688, 2.254, 5.339], [10.495, 10.424, 1.918], [6.332, 4.412, 1.188], [2.234, 0.601, 8.127], [7.207, 5.711, 10.008], [10.67, 3.388, 0.26], [5.376, 1.851, 5.646], [3.003, 5.681, 3.086], [6.751, 6.313, 2.659], [8.581, 8.273, 2.924], [5.016, 8.797, 8.99], [8.753, 6.736, 5.543], [7.426, 4.722, 7.309], [6.721, 2.639, 3.597], [5.72, 3.352, 9.563], [7.908, 9.907, 9.83], [2.117, 5.195, 5.659], [5.545, 1.831, 0.848], [8.748, 4.356, 3.744], [3.228, 9.504, 1.662], [1.595, 5.289, 0.74], [5.095, 10.555, 3.381], [10.644, 9.564, 7.994], [2.194, 8.709, 6.975], [2.609, 1.215, 0.036], [9.16, 1.872, 2.825], [2.898, 2.987, 6.31], [7.499, 10.578, 2.147], [10.604, 8.71, 5.56], [2.12, 0.542, 2.819], [0.448, 6.601, 7.155], [8.049, 1.883, 9.232], [3.724, 7.275, 5.41], [9.425, 4.728, 9.028], [8.804, 5.797, 1.31], [5.973, 6.979, 7.576], [5.39, 10.007, 0.684], [10.561, 0.223, 4.46], [1.349, 7.496, 1.759], [2.907, 6.665, 8.37], [3.825, 6.746, 0.863], [0.199, 6.357, 3.914], [8.225, 10.362, 7.286]], "Si": [[2.478, 6.338, 1.622], [5.263, 2.704, 4.253], [1.763, 0.296, 9.661], [10.195, 2.574, 5.977], [6.071, 5.545, 6.805], [5.315, 3.407, 0.422], [7.102, 5.909, 0.993], [8.312, 2.842, 3.841]], "Sn": [[9.356, 5.69, 7.222], [2.833, 4.719, 7.52], [4.987, 6.163, 3.857], [3.759, 1.387, 7.044], [1.953, 3.291, 0.242], [10.341, 5.351, 0.037], [8.791, 8.647, 6.324], [1.086, 7.933, 8.594], [7.589, 3.876, 9.169], [1.389, 9.361, 2.321], [0.437, 1.603, 2.98], [4.19, 7.973, 7.337], [9.364, 0.288, 8.842], [8.998, 10.243, 3.329]], "Zr": [[1.386, 7.119, 5.287], [0.957, 10.395, 6.235], [3.926, 9.416, 4.532], [4.058, 0.681, 1.871], [2.503, 3.752, 4.222], [8.969, 6.32, 3.519], [6.529, 8.891, 2.199]]}}, "structure_relaxed_by_dft": {"cubic_cell_side_angstrom": 10.697, "positions_angstrom": {"In": [[6.355, 0.596, 9.971], [7.053, 7.917, 9.273], [6.576, 0.284, 6.25], [3.959, 8.511, 10.687]], "O": [[4.77, 4.709, 7.212], [4.619, 4.212, 4.422], [3.96, 2.214, 3.391], [10.485, 1.319, 7.0], [1.954, 8.813, 4.169], [1.567, 3.143, 2.415], [0.635, 2.663, 4.772], [7.677, 9.692, 4.875], [0.23, 0.72, 9.933], [5.386, 0.857, 8.053], [6.32, 5.901, 5.248], [2.055, 9.341, 9.869], [5.062, 9.46, 6.18], [3.779, 3.677, 0.833], [10.665, 7.109, 9.969], [6.665, 7.566, 0.608], [10.177, 4.014, 6.605], [4.958, 8.06, 3.31], [8.626, 7.509, 7.966], [2.241, 3.606, 8.982], [2.846, 0.279, 5.606], [8.659, 2.239, 5.332], [10.481, 10.406, 1.897], [6.307, 4.41, 1.194], [2.241, 0.588, 8.118], [7.175, 5.704, 9.984], [10.62, 3.374, 0.268], [5.366, 1.86, 5.641], [2.985, 5.658, 3.08], [6.724, 6.316, 2.657], [8.57, 8.26, 2.89], [5.01, 8.801, 8.973], [8.741, 6.709, 5.53], [7.409, 4.709, 7.288], [6.703, 2.627, 3.575], [5.683, 3.36, 9.538], [7.92, 9.887, 9.802], [2.105, 5.183, 5.644], [5.56, 1.827, 0.848], [8.734, 4.339, 3.74], [3.235, 9.486, 1.658], [1.597, 5.27, 0.712], [5.092, 10.535, 3.372], [10.647, 9.551, 7.996], [2.194, 8.686, 6.956], [2.613, 1.193, 0.054], [9.144, 1.864, 2.813], [2.886, 2.99, 6.305], [7.48, 10.585, 2.139], [10.581, 8.684, 5.569], [2.129, 0.527, 2.837], [0.469, 6.569, 7.157], [8.031, 1.889, 9.182], [3.717, 7.262, 5.392], [9.398, 4.723, 9.024], [8.773, 5.793, 1.311], [5.977, 6.988, 7.541], [5.385, 9.988, 0.693], [10.532, 0.209, 4.455], [1.37, 7.481, 1.73], [2.913, 6.658, 8.379], [3.852, 6.696, 0.864], [0.199, 6.342, 3.879], [8.229, 10.347, 7.245]], "Si": [[2.484, 6.306, 1.607], [5.252, 2.705, 4.244], [1.761, 0.284, 9.651], [10.168, 2.562, 5.978], [6.061, 5.541, 6.783], [5.296, 3.4, 0.426], [7.07, 5.909, 0.99], [8.29, 2.826, 3.827]], "Sn": [[9.346, 5.683, 7.221], [2.812, 4.721, 7.508], [4.966, 6.159, 3.854], [3.757, 1.398, 7.045], [1.924, 3.262, 0.245], [10.31, 5.34, 0.05], [8.751, 8.619, 6.291], [1.088, 7.916, 8.591], [7.556, 3.873, 9.148], [1.393, 9.34, 2.304], [0.439, 1.584, 2.981], [4.188, 7.97, 7.324], [9.357, 0.3, 8.812], [8.979, 10.227, 3.311]], "Zr": [[1.376, 7.1, 5.265], [0.962, 10.373, 6.235], [3.91, 9.41, 4.516], [4.053, 0.699, 1.856], [2.49, 3.741, 4.208], [8.94, 6.302, 3.506], [6.51, 8.889, 2.205]]}}, "run_times": ["melt and quench on the learned potential PET-MAD-S 1.6 (with VASP's single points, to correct its pressure), 6 runs (97 to 99 atoms): 2,174 to 6,059 s each on 16 vCPUs (AMD EPYC, Intel Xeon).", "r²SCAN+rVV10 relaxation in VASP, 6 runs (97 to 99 atoms): 380 to 1,095 s each on 16 vCPUs (AMD EPYC, Intel Xeon).", "r²SCAN response to a field in VASP, 4 runs (97 to 99 atoms): 1,955 to 5,400 s each on 16 vCPUs (AMD EPYC).", "r²SCAN+rVV10 force constants in VASP, 4 runs (97 to 99 atoms): 862 to 1,157 s each on 16 vCPUs (AMD EPYC, Intel Xeon).", "r²SCAN+rVV10 elastic constants in VASP, 6 runs (97 to 99 atoms): 1,174 to 1,887 s each on 16 vCPUs (AMD EPYC, Intel Xeon).", "HSE06 levels in VASP, 4 runs (97 to 99 atoms): 191 to 296 s each on 16 vCPUs (AMD EPYC).", "r²SCAN optical spectrum in VASP, 4 runs (97 to 99 atoms): 1,433 to 4,493 s each on 16 vCPUs (AMD EPYC, Intel Xeon)."]}